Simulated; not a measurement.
{"formula": "LaBr3", "space_group": "P6_3/m", "property": "the gap in a hybrid that is tuned to an exact condition in this crystal", "method": {"name": "an optimally tuned hybrid, starting from the crystal as relaxed in r²SCAN+rVV10", "program": "Our DFT code; Quantum ESPRESSO 7.5 and the patched development version 8.0dev_s227 for the tuning; Wannier90 4.0.3", "run_in": "an optimally tuned hybrid with spin–orbit coupling", "in_general": "It is a PBE-based variant of Wing et al.'s hybrid (arXiv:2012.03278). Exact exchange has a share 1/ε∞ at long range. At short range it is tuned until removing an electron from a valence Wannier function costs its level's depth. Elements beyond Ni bring spin–orbit coupling. On 16 simple solids' measured cells, ours missed measured gaps by 0.13 eV on average, 0.4 at worst, allowing for omitted zero-point motion. Quantum ESPRESSO gives the energies, Wannier90 the function, pydefect the images' term and our DFT code the bands. Our own scripts find the share and the function's level and spread, and take spin–orbit coupling and off-mesh edges from a simpler hybrid.", "caveats": ["With r²SCAN's permittivity in place of a hybrid's, this version's gaps lay 0.1 eV under the published method's on average in 16 solids, and 0.3 eV under at most."]}, "notes": ["The crystal as relaxed in r²SCAN+rVV10 was calculated, with no atom moved, in a hybrid based on PBE whose share of exact exchange changes smoothly with the distance between electrons, from one value to another, and is half-way at 1.3 Å. That distance, set by a range parameter of 0.2 per bohr, is held fixed. Quantum ESPRESSO and Wannier90 tuned the share, and our DFT code gave the bands.", "The share at short range was tuned on a Wannier function of the topmost isolated valence bands (9 per formula unit), the one whose mean level was highest in a first trial. Its centre is at Br, and its spread is 1.99 Å²."], "caution": "Some of these results are doubtful; see the notes after them.", "values": {"band_gap_by_the_optimally_tuned_hybrid_in_eV": 5.64, "excess_of_the_least_direct_gap_over_the_band_gap_by_the_optimally_tuned_hybrid_in_eV": 0, "tuned_share_of_exact_exchange_at_short_range_in_%": 43.1, "spread_of_the_Wannier_function_that_it's_tuned_on_in_Å²": 1.99}, "structure": {"cell": {"a": 7.964, "c": 4.509}, "sites": [["La", "2c", "1/3", "2/3", 0.25], ["Br", "6h", 0.3841, 0.086, 0.25]], "relaxed_in": "r²SCAN+rVV10", "starting_structure": "a measured one from the Crystallography Open Database"}, "notes_on_the_results": {"notes": ["At long range the share is 23.8%, the inverse of the electronic permittivity, which by perturbation theory in r²SCAN is 4.20, the mean of the principal values 4.08, 4.08 and 4.45.", "In exact theory, taking an electron out of the highest filled level costs just that level's depth. A solid's bands are too spread out to show whether a hybrid obeys this, so it is asked of the function. In a cell of 48 atoms, with 0.43 eV added for the hole's periodic images, taking the electron out cost 0.29 eV more than the depth at a share of 30%, and 0.02 eV more than the depth at a share of 42%. A straight line through those gives the tuned share, 43.1%. An error of a tenth in the images' term would move that by 1.9 points.", "Band gap in the tuned hybrid, with spin–orbit coupling: 5.64 eV, direct, at Γ. Without the coupling the band gap is 5.85 eV.", "This crystal may have f levels at a band edge. None of the solids behind this hybrid's stated error does, so its error here may be larger."]}, "run_times": {"this_calculation": ["Our DFT code, r²SCAN DFPT permittivity and Born charges with their ground state (8 atoms, 45 k-points, 45-point k-mesh for the density and further k-points of its own for the field's response): 24 s on 4 vCPUs (Intel Xeon Platinum 8488C).", "pydefect, image-charge correction: 1 s on 4 vCPUs (Intel Xeon).", "Our DFT code, PBE-based global hybrid single point with band energies (8 atoms, 36 k-points, bands at 3 k-points): 30 s on 16 vCPUs (AMD EPYC).", "Our DFT code, range-separated hybrid single point (8 atoms, 36 k-points): 32 s on 16 vCPUs (Intel Xeon).", "Our DFT code, r²SCAN+SOC single point with band energies (8 atoms, 45 k-points, with a search for the band edges over many further k-points): 6 s on 16 vCPUs (AMD EPYC).", "Our DFT code, PBE-based global hybrid+SOC single point with band energies (8 atoms, 36 k-points, bands at 1 k-point): 6.2 min on 16 vCPUs (Intel Xeon)."]}}